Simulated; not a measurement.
{"formula": "Fe3Ni12Al", "space_group": "P4/mmm", "property": "orbital make-up of the electronic states", "method": {"name": "r²SCAN, with Löwdin's projections of the states", "program": "our DFT code", "known_error": "In our tests on 61 crystals, our DFT code and VASP agreed within 0.05 eV on a centre and 1 point on a share nine times in ten, but another choice of orbitals often changes a share by 10 to 60% of itself, and typically moves a centre by 0.1 eV, or by 0.3 for an early metal's d and 0.7 for a metal's p."}, "notes": ["Our DFT code projects the states on free atoms' orbitals, made orthogonal by Löwdin's method, and our own script averages over energy, so counts and shares are approximate.", "A shell's centre is the mean energy of the middle 80% of its filled states, over all its element's atoms, and its marks are the means around their 10% and 90% points. Its count includes its share of the bonds, so a formally empty shell has one too.", "Energies are from the Fermi level, and states are counted down to −12 eV, or −17 for Al 3p. A shell may have gaps between its marks, so its centre is a mean and needn't be a level. Weight in a distant band can pull a mark far out, and the centre too.", "Densities of states are of both spins, and are converged to about 5%, except beside narrow peaks and in dips. Those at the Fermi level are averaged over about 0.1 eV, so beside a steep edge they take in its tail.", "The rest of the states lies in shells that aren't named, such as most elements' outer s, or in no orbital, as between the atoms. Most metals' empty p shells aren't projected on, so their neighbours' counts and shares take in part of that weight.", "The remaining notes are on the crystal's structure and ground state.", "r²SCAN can give a metal moments that are too large, or that the real one lacks, and can choose the wrong order."], "values": {"filled_shells": {"Fe 3d": {"electrons_per_atom": 6.6, "centre_eV": -3.79, "lower_mark_eV": -5.5, "upper_mark_eV": -1.5}, "Ni 3d": {"electrons_per_atom": 8.8, "centre_eV": -2.41, "lower_mark_eV": -4.3, "upper_mark_eV": -1.0}, "Al 3p": {"electrons_per_atom": 2.5, "centre_eV": -4.4, "lower_mark_eV": -7.4, "upper_mark_eV": -1.5}}, "states_at_the_fermi_level_per_eV_per_atom": 0.52, "mean_states_per_eV_per_atom_in_ranges_from_the_fermi_level": {"−1.5 to 0 eV": 1.28, "−0.3 to 0 eV": 0.45, "0 to 0.3 eV": 0.63, "0 to 1.5 eV": 0.84}, "shares_at_the_fermi_level_percent": {"Ni 3d": 77, "Fe 3d": 7, "Al 3p": 2, "the rest": 14}, "states_at_the_fermi_level_per_eV_per_atom_of_its_element": {"Fe 3d": 0.2, "Ni 3d": 0.54, "Al 3p": 0.17}}, "structure": {"cell": {"a": 3.518, "c": 14.064}, "sites": [["Fe", "1a", 0, 0, 0], ["Fe", "2g", 0, 0, 0.2502], ["Ni", "1c", 0.5, 0.5, 0], ["Ni", "1d", 0.5, 0.5, 0.5], ["Ni", "2h", 0.5, 0.5, 0.2492], ["Ni", "4i", 0, 0.5, 0.1247], ["Ni", "4i", 0, 0.5, 0.373], ["Al", "1b", 0, 0, 0.5]], "relaxed_in": "r²SCAN", "starting_structure": "a calculated one from the Alexandria database"}, "ground_state": {"method": "r²SCAN", "program": "our DFT code", "energy_above_hull_meV_per_atom": 0, "magnetic_order": "ferromagnetic"}, "notes_on_the_results": {"notes": ["Within 1.5 eV of the Fermi level the density of states, per eV and atom and averaged over about 0.1 eV, is highest (3.15) at the lower end of that range. Within 1.5 eV of the Fermi level it is lowest (0.41) at the upper end of that range."]}, "run_times": {"this_property": ["Our DFT code, r²SCAN single point with density of states (16 atoms, 300 k-points, 1,805-point k-mesh for the density of states, spin-polarised): 49 s on 16 vCPUs (AMD EPYC)."]}}